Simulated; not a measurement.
{"formula": "W2Cr4Al3C3", "space_group": "C2/c", "property": "altermagnetism and spin splitting", "method": {"name": "r²SCAN", "program": "dft", "known_error": "Its classing of a given order agreed with a second analysis for all 137 antiferromagnets in our tests, so it is as sure as the calculated order and structure."}, "notes": ["The values leave out spin–orbit coupling.", "The remaining notes are on the crystal's structure and ground state.", "r²SCAN puts the magnetic metals Cr, Fe and Co too low in energy beside many of their compounds, so one that has been made can seem unstable, most of all where that element is among its competing phases.", "r²SCAN can give a metal moments that are too large, or that the real one lacks, and can choose the wrong order."], "structure": {"cell": {"a": 8.769, "b": 5.076, "c": 13.187, "beta": 102.78}, "sites": [["W", "8f", 0.0527, 0.0875, 0.9066], ["Cr", "8f", 0.1113, 0.4124, 0.0852], ["Cr", "8f", 0.2197, 0.4105, 0.4146], ["Al", "4e", 0, 0.5447, 0.25], ["Al", "8f", 0.1835, 0.0983, 0.2499], ["C", "4c", 0.25, 0.25, 0], ["C", "8f", 0.0851, 0.2521, 0.5005]], "relaxed_in": "r²SCAN", "starting_structure": "a calculated one from the Open Quantum Materials Database"}, "values": {"is_altermagnet": false, "largest_spin_moment_within_a_sphere_μB": 1.5, "best_other_order_less_best_altermagnet_meV_per_magnetic_atom": -136}, "ground_state": {"method": "r²SCAN", "program": "dft", "energy_above_hull_meV_per_atom": 84, "magnetic_order": "antiferromagnetic"}, "notes_on_the_results": {"notes": ["In the calculated order, spins are parallel out to 2.73 Å, and opposed in all of the Cr1–Cr1 pairs at 2.78 Å and in all of the Cr1–Cr2 pairs at 2.78 Å. An element's sites are numbered as they come in the structure. The real crystal's pattern can be another.", "It isn't an altermagnet, since a translation takes one spin's atoms to the other's, which makes the two spins' bands the same at every k-point. Of the orders that were searched, the best altermagnet lies 136 meV per Cr higher. That compares the best order of each sort on the structure and k-points of the search's rougher runs, and so leaves out what each gains by relaxing."]}}